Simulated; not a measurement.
{"formula": "NaPbRhF6", "space_group": "P4_2nm", "property": "band gap", "method": {"name": "HSE06, without phonons or spin–orbit coupling, but for the values that name the coupling", "program": "dft", "known_error": "In our tests on 13 compounds of Ru, Rh or Os without moments, to which it gave under 2.3 eV, HSE06's gap was always wider than the measured one, by 0.35 eV on average."}, "notes": ["If this gap lies between the filled and the empty d levels of Rh, excitations within that shell can absorb light far below it.", "HSE06's band edges were sought on its k-mesh, at points where the ground state's bands lie at or near their edges, and where its own levels pointed to a narrower gap. So a place that symmetry doesn't fix is usually taken from those bands, and is only rough.", "The change that spin–orbit coupling makes to the gap is from HSE06 made self-consistent with it.", "In our tests on five halides of Tl or Pb, HSE06's gap with the coupling was 0.4 to 1.0 eV narrower than the measured one.", "Coordinates of k are in the reciprocal axes of the conventional cell."], "structure": {"cell": {"a": 5.181, "c": 10.435}, "sites": [["Na", "2a", 0, 0, 0], ["Pb", "2a", 0, 0, 0.3291], ["Rh", "2a", 0, 0, 0.6654], ["F", "4c", 0.1742, 0.1742, 0.8115], ["F", "4c", 0.1875, 0.1875, 0.527], ["F", "4c", 0.2284, 0.2284, 0.1607]], "relaxed_in": "r²SCAN", "starting_structure": "a calculated one from the Alexandria database"}, "values": {"band_gap_eV": 4.02, "gap_type": "indirect", "valence_top_at": "Γ", "conduction_bottom_at": "near k = (0.34, 0.34, 0.5)", "least_direct_gap_eV": 4.09, "least_direct_gap_at": "near k = (0.3, 0.3, 0.5)", "band_gap_with_spin_orbit_eV": 3.83, "least_direct_gap_with_spin_orbit_eV": 3.9}, "ground_state": {"method": "r²SCAN", "program": "dft", "energy_above_hull_meV_per_atom": 42, "band_gap_eV": 2.37, "band_gap_with_spin_orbit_eV": 2.19, "magnetic_order": "none"}, "run_times": {"this_property": ["HSE06 single point with band energies, 2 runs (18 atoms): 31 s (16 k-points, bands at 3 k-points) and 43 s (75 k-points, bands at 7 k-points) on 16 vCPUs (Intel Xeon).", "HSE06+SOC single point with band energies (18 atoms, 16 k-points, bands at 3 k-points): 4.6 min on 32 vCPUs (Intel Xeon).", "Together these used 2.8 vCPU-hours."]}}